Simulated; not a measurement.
{"formula": "AgInSn", "space_group": "P1", "property": "Bader charges", "method": {"name": "r²SCAN, with Bader's analysis of the density", "program": "our DFT code", "known_error": "In our tests on over 100 crystals, our DFT code's and VASP's mean charges of an element differed by 0.01 e in the median, and by about 0.3 e at most, in perchlorates, where our DFT code's match a calculation with all the electrons."}, "notes": ["Sites are numbered by element in the order of the structure's list, and are given only where an element's atoms differ by 0.05 e or more.", "A Bader charge is not an oxidation state: in a salt it's usually smaller, and in an alloy it also counts how the atoms share the space.", "Our own script averages the atoms' charges, and gives any maximum of the density on a bond between two like atoms of a non-metal or metalloid to those atoms.", "Electrons between the atoms, as in an electride, count as an atom's unless the density has a maximum there.", "The values leave out spin–orbit coupling.", "The remaining notes are on the crystal's structure and ground state.", "r²SCAN puts grey tin, the reference for Sn, about 0.1 eV per atom too far below white tin, the metal (against the real difference in Mehl et al., arXiv:2010.07168). So a metal's formation energy can be about 0.1 eV too high for each Sn atom, as our fit to measured intermetallics also finds, with a wide scatter. That changes its energy above the hull only where elemental Sn is a competing phase."], "values": {"mean_charges_e": {"Ag": -0.41, "In": 0.3, "Sn": 0.12}, "charges_of_unlike_sites_e": {"In1": 0.26, "In2": 0.33, "Sn1": 0.19, "Sn2": 0.05}, "mean_basin_volumes_Å3": {"Ag": 21.1, "In": 24.3, "Sn": 26.9}}, "structure": {"cell": {"a": 4.403, "b": 5.326, "c": 7.125, "alpha": 78.39, "beta": 72.03, "gamma": 65.83}, "sites": [["Ag", "1a", 0, 0, 0], ["Ag", "1a", 0.3001, 0.7628, 0.6355], ["In", "1a", 0.321, 0.1036, 0.2551], ["In", "1a", 0.5605, 0.1805, 0.6971], ["Sn", "1a", 0.7372, 0.5927, 0.9328], ["Sn", "1a", 0.975, 0.6673, 0.38]], "relaxed_in": "r²SCAN", "starting_structure": "a calculated one from the Alexandria database"}, "ground_state": {"method": "r²SCAN", "program": "our DFT code", "energy_above_hull_meV_per_atom": 96, "magnetic_order": "none"}, "notes_on_the_results": {"notes": ["The remaining notes are on the crystal's structure and ground state.", "The crystal's structure is within 0.1 Å of space group Cm.", "Another structure of this formula, one from Alexandria in space group Ima2, lies 7 meV per atom below the crystal."]}, "run_times": {"this_property": ["Our DFT code, r²SCAN single point with Bader charges (6 atoms, 660 k-points): 29 s on 16 vCPUs (Intel Xeon)."]}}